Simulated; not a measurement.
{"formula": "Zn2FeRh3O8", "space_group": "R-3m", "property": "Bader charges", "method": {"name": "r²SCAN+U (U = 2.5 eV on Fe), with Bader's analysis of the density", "program": "our DFT code", "known_error": "In our tests on over 100 crystals, our DFT code's and VASP's mean charges of an element differed by 0.01 e in the median, and by about 0.3 e at most, in perchlorates, where our DFT code's match a calculation with all the electrons."}, "notes": ["Sites are numbered by element in the order of the structure's list, and are given only where an element's atoms differ by 0.05 e or more.", "A Bader charge is not an oxidation state: in a salt it's usually smaller, and in an alloy it also counts how the atoms share the space.", "Our own script averages the atoms' charges, and gives any maximum of the density on a bond between two like atoms of a non-metal or metalloid to those atoms.", "The remaining notes are on the crystal's structure and ground state.", "In our tests on oxides, the gap in r²SCAN with a U missed measured ones by 0.5 eV on average, and was about as often too wide as too narrow.", "r²SCAN+U can choose the wrong magnetic order, or give one to a crystal that really has none."], "values": {"mean_charges_e": {"Zn": 1.34, "Fe": 1.91, "Rh": 1.36, "O": -1.08}, "charges_of_unlike_sites_e": {"O1": -1.01, "O2": -1.11}, "mean_basin_volumes_Å3": {"Zn": 11.0, "Fe": 7.4, "Rh": 11.6, "O": 11.1}}, "structure": {"cell": {"a": 6.07, "c": 14.383}, "sites": [["Zn", "6c", 0, 0, 0.3792], ["Fe", "3a", 0, 0, 0], ["Rh", "9d", 0.5, 0, 0.5], ["O", "6c", 0, 0, 0.24], ["O", "18h", 0.1539, 0.8461, 0.0856]], "relaxed_in": "r²SCAN+U (U = 2.5 eV on Fe)", "starting_structure": "a guess, made by putting other elements into another crystal's structure, and relaxing or resizing it with learned potentials"}, "ground_state": {"method": "r²SCAN+U", "program": "our DFT code", "energy_above_hull_meV_per_atom": 0, "magnetic_order": "antiferromagnetic"}, "run_times": {"this_property": ["Our DFT code, r²SCAN+U single point with Bader charges (28 atoms, 160 k-points, spin-polarised): 69 s on 16 vCPUs (AMD EPYC)."]}}